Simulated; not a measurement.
{"formula": "Mo3Al2C", "space_group": "P4_132", "property": "vacancy", "of": {"defect": "Mo vacancy", "ends_as": "Al on Mo's site, 4.8 Å from a vacancy of Al", "charge": 0}, "method": {"name": "r²SCAN supercell, relaxed in a fixed cell", "program": "dft", "known_error": "In 25 pure metals the vacancy's energy was 0.3 eV from the measured one on average and up to 1.1 eV off; no alloy or metallic compound was checked, and of magnetic compounds only two oxides, whose O vacancies were 0.3 and 0.9 eV too high."}, "notes": ["It is in a supercell of 48 atoms that repeats every 9.7 Å.", "In the compound the chemical potential of Mo is at most its element's, and wherever it is lower, the vacancy costs less by as much."], "structure": {"cell": {"a": 6.853}, "sites": [["Mo", "12d", 0.125, 0.2015, 0.4515], ["Al", "8c", 0.0668, 0.0668, 0.0668], ["C", "4a", 0.375, 0.375, 0.375]], "relaxed_in": "r²SCAN", "starting_structure": "a calculated one from the Materials Project"}, "values": {"formation_energy_with_its_atom_put_in_its_element_eV": 1.15, "the_same_with_no_atom_moved_eV": 2.29, "element_as": "bcc Mo (space group Im-3m)", "change_of_net_moment_muB": 0.0}, "ground_state": {"method": "r²SCAN", "program": "dft", "energy_above_hull_meV_per_atom": 61, "magnetic_order": "none"}, "notes_on_the_results": {"notes": ["Relaxing moves the nearest atoms: 2 C by under 0.01 Å on average. One Al atom moves into the empty site and leaves its own, so the defect is an antisite, 4.8 Å from a vacancy of Al. The distances that shorten by 0.4 Å or more, to under 3.6 Å, are 1 Al–Mo from 5.46 to 2.76 Å, 1 Al–Mo from 4.33 to 2.77 Å, 1 Al–Mo from 6.08 to 2.78 Å, 1 Al–Mo from 5.50 to 2.89 Å, 1 Al–Mo from 7.30 to 2.92 Å, 1 Al–C from 5.60 to 2.12 Å and 9 more, which may include new bonds.", "The vacancy is set against the supercell relaxed without it, which lies 0.06 eV under the undistorted crystal. A learned potential (PET-OMat) gave DFT its first guess, and found no other low minimum by pushing the atoms around this vacancy. The potential also relaxed nearby atoms of other elements into the empty site. Only its lowest result was a further starting structure for DFT, with one Al moved in from 4.8 Å away, though the nearest Al lies at 2.8 Å. That led to the lowest form. Its lead over the other forms may include the crystal's own gain. A form with the site still empty could persist behind a barrier, which wasn't calculated. Such a search can miss a still lower form. Also relaxed: the same site from its first guess, 0.77 eV higher (its largest move is Mo's 0.16 Å)."]}, "run_times": {"this_property": ["The learned potential PET-OMat, relaxations of a supercell with a vacancy (47 atoms, 1 defect position): 24 s on 16 vCPUs (Intel Xeon).", "r²SCAN relaxation in a fixed cell, 3 runs (3×3×3 k-mesh): from 36 s (47 atoms, 7 steps) to 98 s (47 atoms, 6 steps) on 16 vCPUs, summing to 2.9 min.", "r²SCAN single point, 6 runs: from 23 s (47 atoms, 3×3×3 k-mesh) to 9.2 min (48 atoms, 6×6×6 k-mesh) on 16 vCPUs, summing to 17 min.", "r²SCAN single point, 4 runs: from 6 s (24 atoms, 54 k-points) to 11 min (47 atoms, 3×3×3 k-mesh, spin-polarised) on 4 vCPUs, summing to 14 min.", "Together these used 6.3 vCPU-hours.", "Its runs, timed or not, include those on the perfect crystal, but not any shared ones behind its element's energy.", "Besides those, the learned potential PET-OMat, relaxations with an atom of another element moved into the empty site: 4 min on 16 vCPUs (AMD EPYC), for 64 vacancies at once."]}}